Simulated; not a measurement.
{"formula": "CeAc3O6", "space_group": "R-3", "property": "relaxed structure and formation energy", "method": {"name": "r²SCAN+U (U = 1 eV on Ce)", "program": "dft", "known_error": "On oxides and halides of Ce and uranium in our tests, it missed measured formation enthalpies by 0.04 eV per atom on average."}, "notes": ["A learned potential took the relaxation's first steps, and DFT finished it. No distortion of lower symmetry was looked for, except any that an order of spins or orbitals brings, so the crystal may be unstable against one.", "The values with spin–orbit coupling rest on a further run, with no atom moved and the spins started along c. All the others leave it out.", "The hull is built from a list of measured and predicted phases of these elements, in the same method. Most of those were relaxed by a learned potential and then loosely by DFT, which in a few left the potential's cell as it was.", "The energies of the metals with a U, and of O₂, F₂ and Cl₂, each have a shift that is fitted to measured formation enthalpies.", "A label such as Ce1 counts that element's sites, in the structure's order.", "The formation energy is relative to Ce's fitted energy, fcc Ac and O₂'s fitted energy.", "Our list of phases has no other structure of this formula, so none was compared.", "Actinium has no stable isotope, so this crystal is radioactive.", "The electrons with a U may settle in several states, and this is the lowest that a search found in this cell. The moment on Ce is the spin alone, without the orbital moment, which opposes the spin and is usually larger.", "The formation energy isn't corrected for spin–orbit coupling.", "In our tests on UO₂, CeO₂ and CeF₃, the gap in r²SCAN+U was about 1 to 3 eV too narrow (against the measured gaps in Chen and Kaltsoyannis, J. Phys. Chem. C 126, 11426, 2022; Lukens et al., Chemical Science, 2023; and Itoh et al., Journal of Luminescence, 2009).", "r²SCAN+U can choose the wrong magnetic order, or give one to a crystal that really has none."], "caution": "Some of these results are doubtful; see the notes after them.", "values": {"formation_energy_eV_per_atom": -3.699, "energy_above_hull_meV_per_atom": 16, "band_gap_eV": 0.43, "gap_is_direct": false, "least_direct_gap_eV": 0.45, "density_g_per_cm3": 7.65, "volume_Å3_per_atom": 19.9, "magnetic_order": "ferromagnetic", "kind_of_order_is_decided_in_this_method": false, "net_moment_μB_per_formula_unit": 1.0, "band_gap_with_spin_orbit_eV": 0.4, "dimensions_of_bonding": 3, "is_polar": false, "nearest_neighbours_Å": {"Ce–O": 2.39, "Ac–O": 2.48}, "neighbours": {"Ce1": "6 O at 2.39 Å [CeO₆ octahedron, angles 83 to 97°]", "Ce2": "6 O at 2.43 Å [CeO₆ octahedron, angles 80 to 100°]", "Ac": "6 O at 2.48 to 2.60 Å", "O1": "1 Ce at 2.39 Å and 3 Ac (1 at 2.51, 1 at 2.55 and 1 at 2.56 Å)", "O2": "1 Ce at 2.43 Å and 3 Ac (1 at 2.48, 1 at 2.57 and 1 at 2.60 Å)"}, "shortest_distances_of_other_pairs_Å": {"Ce–Ac": 3.69, "Ac–Ac": 3.86}, "lowest_mixture_of_other_formulas": [{"formula": "Ac2O3", "space_group": "P-3m1", "share_of_atoms": 0.75, "formation_energy_eV_per_atom": -3.688, "structure_is_from": "the Materials Project"}, {"formula": "Ce2O3", "space_group": "Ia-3", "share_of_atoms": 0.25, "formation_energy_eV_per_atom": -3.795, "structure_is_from": "the Materials Project"}], "energy_above_that_mixture_meV_per_atom": 16}, "structure": {"cell": {"a": 10.584, "c": 12.31}, "sites": [["Ce", "3a", 0, 0, 0], ["Ce", "3b", 0, 0, 0.5], ["Ac", "18f", 0.0379, 0.2657, 0.2095], ["O", "18f", 0.0271, 0.1843, 0.874], ["O", "18f", 0.0302, 0.2158, 0.4069]], "relaxed_in": "r²SCAN+U (U = 1 eV on Ce)", "before_relaxation": {"source": "a calculated one from the Alexandria database", "space_group": "R-3", "cell": {"a": 10.587, "c": 12.356}, "sites": [["Ce", "3a", 0, 0, 0], ["Ce", "3b", 0, 0, 0.5], ["Ac", "18f", 0.0374, 0.2651, 0.2106], ["O", "18f", 0.0269, 0.1832, 0.8757], ["O", "18f", 0.0318, 0.2156, 0.408]]}}, "notes_on_the_results": {"notes": ["The lowest orders that were compared lie within 1 meV per magnetic atom of each other, so in this method the crystal would order only below about 10 K, if at all, unless other pairs of spins couple more strongly.", "Through its 6 O, each Ce shares edges with 6 Ac, and corners with 6 Ac. Through its 6 O, Ac shares edges with 2 Ce and 4 Ac, and corners with 2 Ce and 4 Ac (Ac–O–Ac 122 to 127°).", "The relaxed crystal is itself among the listed phases, one from Alexandria.", "The magnetic order is undecided, since the lowest states are too close to rank with confidence.", "Occupations of the f shells' natural orbitals, out of 1 for each spin, with U = 1 eV on Ce: Ce1, majority 0.98, 0.04 × 2, 0.03, 0.01 × 3 and minority 0.03 × 2, 0.02, 0.01 × 3, 0.00; Ce2, majority 0.99, 0.05, 0.03 × 2, 0.01 × 3 and minority 0.03, 0.02 × 2, 0.01 × 3, 0.00.", "The band gap is indirect, from the zone-boundary point k = (0, 1, 0.5) to Γ. Both edges of the gap belong to the majority spin. The least direct gap within one spin lies at Γ. Here k is in the reciprocal axes of the conventional cell."]}, "run_times": {"relaxation_and_ground_state": ["The learned potential PET-MAD, first guess at the structure, which DFT may not use (20 atoms): 16 s on 4 vCPUs (AMD EPYC).", "r²SCAN+U single point, 5 runs (20 atoms): from 55 s (3×3×3 k-mesh, spin-polarised, light settings) to 2.8 min (32 k-points, spin-polarised) on 4 vCPUs (Intel Xeon), summing to 7.7 min.", "r²SCAN+U single point, 11 runs (spin-polarised): from 19 s (20 atoms, 54 k-points, light settings) to 5.6 min (40 atoms, 54 k-points) on 16 vCPUs (Intel Xeon), summing to 17 min.", "r²SCAN+U single point (80 atoms, 16 k-points, spin-polarised, light settings): 5.6 min on 32 vCPUs (Intel Xeon).", "r²SCAN+U search for the lowest filling of the orbitals, 2 runs (20 atoms, 2×2×2 k-mesh, spin-polarised, light settings): 54 to 81 s each on 4 vCPUs (Intel Xeon).", "r²SCAN+U relaxation (20 atoms, 108 k-points, spin-polarised, 8 steps): 6.7 min on 16 vCPUs (Intel Xeon).", "r²SCAN+U single point with band energies, 3 runs (20 atoms, spin-polarised): from 38 s (32 k-points, bands at 10 k-points) to 66 s (108 k-points, bands at 72 k-points) on 16 vCPUs (Intel Xeon), summing to 2.6 min.", "r²SCAN+U+SOC single point with band energies (20 atoms, 32 k-points, bands at 10 k-points): 5.5 min on 16 vCPUs (Intel Xeon).", "Together these used 12 vCPU-hours."]}}